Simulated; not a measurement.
{"material": "amorphous SiO₂/largely crystalline HfO₂ with an oxide layer of 50% Dy and 50% Zr, at 3.6×10¹⁴ cations/cm²", "family": "thinner and thicker dipole layers between amorphous silica and largely crystalline hafnia", "design": {"dopant": "Dy", "codopant": "Zr", "share": 50, "cations": 4}, "added_cations_1e14_per_cm2": {"Dy": 1.81, "Zr": 1.81}, "method": "Learned potentials made this structure. NEP89 quenched the two films, and PET-MAD relaxed them, and then, with every mass set to 25 u, melted the middle of the stack at 5000 K, held it at 3200 K for 4.5 ps, cooled it to 1400 K in 9 ps and then to 100 K, and relaxed it. r²SCAN in our DFT code at 500 eV (PAW, Γ point, dipole correction) then relaxed it for up to 12 steps, towards 0.12 eV/Å. Atoms tagged 0 stayed where the potentials put them, and those tagged 2 moved as one body. The undoped stacks' and crystalline oxides' values were calculated beforehand in our DFT code, with the same PAW files. A threshold shift is the vacuum step of a blank, which is the same stack with a layer of HfO₂, less this stack's. The learned potential is poor for open 4f shells, so it melted Y in place of Dy, and only the DFT relaxation tells the two apart. There Dy is trivalent, with its 4f electrons held in the core, so their levels are left out of the gap. The blank's layer has as many cations as this one. What HSE06 adds to the blank is taken from a blank with eight. No cell was tested for whether bonds still join the silica to the hafnia.", "check_against_measurements": "At this dose the method failed its check. With La, Al and Y, mean shifts from the blank were 0.165 V off, where predicting no shift gives 0.166, though the three came out in the measured order. From the stack with no layer, which wasn't the check's zero, they were 0.05 V off. The measured values were interpolated or scaled from other doses, and the other elements and quantities are unchecked at this one. Measured with Dy alone, in other stacks: about −0.25 V from a 1 nm cap, of which an unknown share reached the interface (Van Elshocht et al., Journal of Vacuum Science and Technology B 27, 209, 2009). No measured shift was compared for Zr.", "limits": "There is no silicon channel, gate metal or fixed charge, and the layer was put at the interface by hand. The potentials have no explicit long-range electrostatics. PET-MAD's energies favour large dipoles more than r²SCAN's do, so it probably exaggerates differences between layers. The slab's free faces can set its gap. The melt's height is fixed by an assumed volume for each oxide, which the added thickness mostly repeats.", "note": "This is one small glass. Its step scatters from glass to glass by 0.6 to 1.2 V, depending on the layer, so only the mean of many is a prediction. A state's shares are as our DFT code divides it among the atoms, and another division would give other shares.", "caution": "Some of these results are doubtful; see the notes after them.", "zero_of_the_shifts": "The blank only adds HfO₂ to HfO₂, which should shift nothing, yet its vacuum step lies 0.21 ± 0.05 V from that of the stack with no layer, for an unknown cause. So the zero of these shifts is unsure by about that much, and those from the blank were mostly more negative than the measured ones. This layer's mean shift is negative from the blank and positive from the stack with no layer, so the calculation doesn't show which way it moves a threshold.", "threshold_shift_of_all_cells_V": {"mean": -0.064, "standard_error": 0.065, "cells": 128, "mean_from_the_stack_with_no_layer": 0.15}, "r2SCAN": {"vacuum_step_hafnia_less_silica_eV": -2.469, "slab_gap_eV": 3.659, "highest_filled_state_shares": {"Si": 0.04, "O": 0.95, "Hf": 0.0, "Dy": 0.01, "Zr": 0.0}, "lowest_empty_state_shares": {"Si": 0.0, "O": 0.39, "Hf": 0.61, "Dy": 0.0, "Zr": 0.0}, "threshold_shift_V": 0.662, "largest_force_left_eV_per_angstrom": 0.103, "dopants": {"Dy": {"effective_coordination_number": 4.31, "oxygen_bond_angstrom": 2.247, "share_of_its_oxygens_on_Si": 0.67, "share_of_its_oxygens_on_Hf": 0.56}, "Zr": {"effective_coordination_number": 4.26, "oxygen_bond_angstrom": 2.007, "share_of_its_oxygens_on_Si": 0.33, "share_of_its_oxygens_on_Hf": 0.67}}, "Si_O_Si_bridges": 41, "oxygens_on_one_Si": 14, "O_O_bonds": 0}, "structure_from_the_learned_potentials": {"cell_angstrom": [10.5, 10.5, 28.0], "elements": "Si O O Si O O Si O O O O O O O O O O O Si Si O Si O O O O Si Si O O Si O O Si Si O Si O Si Si O O O O Si Si O O O O O O O Si Si O O O Si Si Si O O Si O O O Si O O O Si O Hf Hf O Hf O O O Hf O O Hf O O O O O O Hf Hf Hf O O O O Hf O Hf Hf O O Hf Hf O O Hf O Hf Hf O Hf O Hf O Hf O O O O O Hf O O Hf O O O Hf O O O O O O O O O O O Hf O Hf O O O O Dy O O O Dy Zr Zr", "tags": "11011001011100100110111101100100010001010000011110010010001101101000101011122212211221222112121122221112122112222112111122112212112121122122111211111111111", "positions_angstrom": [[5.124, 9.916, 13.484], [3.502, 6.797, 9.776], [6.627, 9.704, 5.458], [0.303, 1.173, 11.057], [7.724, 3.342, 13.006], [6.718, 4.893, 7.652], [4.509, 2.993, 8.366], [5.88, 2.924, 9.16], [7.6, 8.615, 7.75], [0.156, 0.906, 12.633], [5.551, 4.334, 11.915], [7.146, 10.054, 9.928], [5.556, 5.339, 5.315], [1.045, 4.351, 5.976], [3.848, 9.52, 9.792], [8.348, 3.036, 8.316], [1.243, 9.675, 5.589], [7.566, 4.34, 10.394], [1.233, 4.599, 12.509], [0.204, 8.68, 6.366], [3.44, 8.135, 11.973], [6.859, 0.245, 11.359], [5.545, 0.651, 14.483], [9.16, 8.203, 9.857], [4.457, 6.346, 7.435], [8.012, 10.256, 12.4], [3.047, 8.232, 10.413], [7.862, 9.688, 6.535], [9.864, 2.401, 6.279], [1.268, 4.423, 10.855], [4.021, 10.445, 8.475], [7.293, 3.114, 5.867], [2.915, 6.08, 5.342], [0.912, 3.112, 9.953], [3.371, 5.82, 8.498], [4.822, 3.277, 6.786], [7.117, 3.914, 8.896], [10.388, 10.401, 10.18], [1.555, 5.878, 6.232], [6.82, 3.436, 11.593], [3.652, 4.265, 8.915], [3.831, 10.454, 5.355], [1.917, 5.953, 7.813], [3.85, 1.557, 8.564], [6.113, 4.17, 6.314], [2.843, 3.096, 14.614], [6.666, 7.465, 10.17], [10.191, 4.488, 13.049], [6.784, 1.854, 11.26], [1.891, 1.73, 6.208], [5.171, 9.845, 7.493], [1.745, 1.793, 10.535], [8.015, 0.734, 7.024], [0.844, 2.901, 6.712], [8.657, 4.636, 13.528], [9.223, 9.119, 5.857], [2.683, 10.059, 7.64], [0.941, 3.118, 8.326], [0.076, 8.926, 9.562], [7.588, 8.531, 9.418], [2.395, 0.167, 6.153], [1.843, 6.024, 12.941], [8.541, 4.224, 15.135], [8.362, 2.306, 6.845], [1.42, 8.324, 10.261], [4.749, 7.971, 5.436], [0.517, 7.113, 5.974], [4.431, 6.442, 5.821], [7.897, 5.961, 13.088], [0.293, 8.938, 7.973], [9.981, 2.504, 10.536], [5.069, 9.499, 5.894], [8.111, 7.53, 15.65], [9.232, 3.94, 16.973], [9.173, 0.498, 17.243], [3.714, 9.137, 20.865], [4.832, 7.388, 21.154], [6.197, 0.385, 22.627], [4.466, 3.56, 14.637], [3.713, 5.642, 20.866], [4.83, 0.387, 21.152], [10.294, 7.309, 19.076], [2.3, 4.242, 15.635], [7.495, 9.131, 22.255], [3.714, 2.139, 20.864], [2.229, 7.375, 18.268], [8.965, 5.634, 20.866], [6.241, 2.131, 20.668], [8.64, 0.381, 22.677], [0.462, 8.718, 13.737], [9.089, 7.204, 17.344], [2.247, 9.135, 22.259], [1.275, 5.695, 18.574], [3.39, 3.889, 22.678], [2.793, 7.168, 15.34], [7.473, 0.155, 18.251], [8.639, 3.88, 22.676], [4.829, 3.89, 21.152], [8.644, 7.383, 22.683], [7.492, 2.13, 22.253], [3.858, 0.241, 16.045], [2.714, 1.586, 15.152], [2.116, 3.381, 13.18], [2.244, 2.138, 22.254], [2.232, 7.877, 13.596], [0.948, 3.888, 22.628], [8.966, 9.131, 20.865], [1.203, 9.073, 18.481], [5.497, 3.877, 18.915], [10.084, 7.383, 21.157], [10.08, 3.882, 21.153], [0.995, 9.126, 20.675], [7.495, 5.632, 22.255], [10.468, 5.649, 17.002], [6.014, 9.132, 18.539], [3.396, 7.39, 22.685], [1.136, 2.371, 18.582], [5.327, 9.096, 16.606], [3.666, 9.575, 14.213], [5.004, 0.366, 19.07], [6.243, 9.129, 20.671], [6.202, 7.383, 22.628], [3.849, 5.536, 15.449], [5.093, 1.722, 16.789], [6.198, 3.886, 22.626], [2.244, 5.638, 22.258], [2.445, 10.358, 17.51], [0.991, 2.131, 20.67], [10.421, 2.198, 16.975], [6.16, 1.97, 18.449], [6.242, 5.633, 20.67], [6.102, 8.626, 13.678], [0.992, 5.632, 20.672], [2.304, 3.943, 18.497], [10.244, 3.797, 18.994], [3.39, 0.389, 22.677], [8.964, 2.13, 20.862], [7.422, 7.681, 18.344], [0.953, 7.382, 22.633], [0.949, 0.387, 22.628], [0.017, 0.462, 18.973], [6.197, 5.783, 18.55], [5.02, 7.398, 19.094], [10.08, 0.382, 21.153], [8.861, 0.401, 15.305], [5.341, 6.006, 16.729], [7.718, 2.5, 17.166], [8.016, 5.305, 17.825], [6.4, 2.538, 15.006], [10.081, 9.094, 17.196], [5.376, 10.349, 11.957], [5.158, 6.29, 14.151], [6.074, 6.466, 12.018], [6.187, 7.597, 15.379], [9.56, 10.117, 13.607]]}, "structure_after_r2SCAN": {"cell_angstrom": [10.5, 10.5, 28.0], "elements": "Si O O Si O O Si O O O O O O O O O O O Si Si O Si O O O O Si Si O O Si O O Si Si O Si O Si Si O O O O Si Si O O O O O O O Si Si O O O Si Si Si O O Si O O O Si O O O Si O Hf Hf O Hf O O O Hf O O Hf O O O O O O Hf Hf Hf O O O O Hf O Hf Hf O O Hf Hf O O Hf O Hf Hf O Hf O Hf O Hf O O O O O Hf O O Hf O O O Hf O O O O O O O O O O O Hf O Hf O O O O Dy O O O Dy Zr Zr", "tags": "11011001011100100110111101100100010001010000011110010010001101101000101011122212211221222112121122221112122112222112111122112212112121122122111211111111111", "positions_angstrom": [[5.141, 10.086, 13.366], [3.53, 6.783, 9.786], [6.627, 9.704, 5.458], [0.355, 1.201, 11.053], [7.786, 3.482, 12.96], [6.718, 4.893, 7.652], [4.509, 2.993, 8.366], [5.874, 2.938, 9.182], [7.6, 8.615, 7.75], [0.198, 0.904, 12.625], [5.559, 4.326, 11.886], [7.202, 10.114, 9.861], [5.556, 5.339, 5.315], [1.045, 4.351, 5.976], [3.854, 9.526, 9.787], [8.348, 3.036, 8.316], [1.243, 9.675, 5.589], [7.575, 4.418, 10.363], [1.243, 4.737, 12.426], [0.204, 8.68, 6.366], [3.555, 8.145, 11.94], [6.929, 0.311, 11.283], [5.559, 0.852, 14.33], [9.18, 8.242, 9.875], [4.457, 6.346, 7.435], [8.049, 10.274, 12.333], [3.081, 8.23, 10.397], [7.862, 9.688, 6.535], [9.864, 2.401, 6.279], [1.269, 4.504, 10.787], [4.021, 10.445, 8.475], [7.293, 3.114, 5.867], [2.915, 6.08, 5.342], [0.926, 3.149, 9.946], [3.371, 5.82, 8.498], [4.822, 3.277, 6.786], [7.117, 3.914, 8.896], [10.478, 10.424, 10.167], [1.555, 5.878, 6.232], [6.871, 3.496, 11.557], [3.652, 4.265, 8.915], [3.831, 10.454, 5.355], [1.917, 5.953, 7.813], [3.85, 1.557, 8.564], [6.113, 4.17, 6.314], [2.869, 3.282, 14.548], [6.664, 7.534, 10.146], [10.19, 4.711, 12.935], [6.94, 1.92, 11.237], [1.891, 1.73, 6.208], [5.171, 9.845, 7.493], [1.786, 1.86, 10.553], [8.015, 0.734, 7.024], [0.844, 2.901, 6.712], [8.663, 4.835, 13.424], [9.223, 9.119, 5.857], [2.683, 10.059, 7.64], [0.941, 3.118, 8.326], [0.108, 8.934, 9.564], [7.617, 8.569, 9.402], [2.395, 0.167, 6.153], [1.896, 6.143, 12.858], [8.58, 4.487, 15.039], [8.362, 2.306, 6.845], [1.449, 8.314, 10.275], [4.749, 7.971, 5.436], [0.517, 7.113, 5.974], [4.431, 6.442, 5.821], [7.818, 6.106, 12.977], [0.293, 8.938, 7.973], [10.01, 2.523, 10.547], [5.069, 9.499, 5.894], [8.25, 7.764, 15.451], [9.32, 4.162, 16.834], [9.272, 0.724, 17.112], [3.867, 9.355, 20.716], [4.985, 7.606, 21.005], [6.35, 0.603, 22.477], [4.493, 3.74, 14.548], [3.866, 5.86, 20.717], [4.982, 0.605, 21.002], [10.395, 7.524, 18.918], [2.349, 4.43, 15.576], [7.648, 9.349, 22.106], [3.867, 2.357, 20.715], [2.338, 7.57, 18.169], [9.118, 5.852, 20.717], [6.394, 2.349, 20.519], [8.792, 0.599, 22.528], [0.502, 8.768, 13.712], [9.204, 7.429, 17.154], [2.4, 9.353, 22.11], [1.364, 5.903, 18.413], [3.543, 4.107, 22.529], [2.837, 7.318, 15.29], [7.585, 0.382, 18.139], [8.792, 4.098, 22.527], [4.982, 4.108, 21.003], [8.797, 7.601, 22.534], [7.645, 2.348, 22.103], [3.942, 0.415, 15.909], [2.766, 1.781, 15.116], [2.094, 3.52, 13.135], [2.397, 2.355, 22.105], [2.284, 7.981, 13.536], [1.101, 4.106, 22.479], [9.119, 9.349, 20.716], [1.3, 9.267, 18.341], [5.607, 4.092, 18.782], [10.236, 7.601, 21.008], [10.232, 4.1, 21.004], [1.148, 9.344, 20.526], [7.648, 5.85, 22.106], [10.56, 5.865, 16.834], [6.125, 9.35, 18.375], [3.549, 7.608, 22.536], [1.247, 2.593, 18.43], [5.44, 9.291, 16.452], [3.681, 9.762, 14.09], [5.114, 0.577, 18.927], [6.396, 9.347, 20.522], [6.355, 7.601, 22.479], [3.922, 5.704, 15.371], [5.197, 1.908, 16.646], [6.351, 4.104, 22.477], [2.397, 5.856, 22.109], [2.561, 10.509, 17.38], [1.144, 2.349, 20.521], [10.504, 2.415, 16.84], [6.259, 2.18, 18.293], [6.395, 5.851, 20.521], [6.125, 8.822, 13.62], [1.145, 5.849, 20.523], [2.411, 4.162, 18.38], [10.364, 4.025, 18.85], [3.543, 0.607, 22.527], [9.117, 2.348, 20.713], [7.518, 7.902, 18.123], [1.106, 7.6, 22.484], [1.102, 0.605, 22.478], [0.151, 0.677, 18.837], [6.32, 5.998, 18.41], [5.155, 7.62, 18.952], [10.233, 0.6, 21.004], [8.882, 0.557, 15.21], [5.446, 6.179, 16.606], [7.806, 2.717, 17.024], [8.14, 5.527, 17.712], [6.44, 2.721, 14.877], [10.182, 9.317, 17.05], [5.41, 10.486, 11.835], [5.172, 6.473, 14.048], [5.95, 6.49, 11.894], [6.299, 7.76, 15.251], [9.564, 10.13, 13.572]]}, "notes_on_the_results": {"known_limit": "Where our DFT code holds a lanthanide's 4f shell in the core, it uses pslibrary's PAW files with an added f projector. That projector was set by agreement with VASP, so a repeat in VASP isn't wholly independent. "}, "run_times": ["melt and quench of 2 cells with the learned potential PET-MAD, 64 runs (155 atoms): 1,913 to 5,503 s each on 4 vCPUs (AMD EPYC, Intel Xeon).", "r²SCAN relaxation in our DFT code, 128 runs (155 atoms): 96 to 713 s each on 16 vCPUs (AMD EPYC, Intel Xeon).", "HSE06 single point in our DFT code, 4 runs (155 atoms): 552 to 812 s each on 16 vCPUs (AMD EPYC)."]}